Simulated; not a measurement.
{"material": "amorphous Ga₀.₇Si₀.₃O₁.₆₅ on InGaAs₂", "family": "amorphous insulators on silicon, germanium and other cubic channels", "design": {"channel": "InGaAs2", "host": "Ga", "guest": "Si", "share": 0.3, "nitrogen": 0}, "what": "one periodic stack of amorphous Ga₀.₇Si₀.₃O₁.₆₅ and InGaAs₂(001), with two interfaces", "formula": "Ga68In24As40O116Si19", "method": "A stack is periodic, with two abrupt interfaces on InGaAs₂(001), and has no native oxide, interlayer, hydrogen or fixed charge. Both of the channel's faces end in Ga and In. The insulator has just enough extra anions to take the electrons of the faces' cut bonds. The channel is an unstrained, ordered cell of eight atoms, and not a random alloy. The insulator was melted and quenched between the faces by the learned potential PET-MAD, with every mass set to 25 u, under restraints that keep the channel whole, its back bonds free of anions, the anions apart and the film unpolarised. Then r²SCAN relaxed it for up to about eight steps at one k-point, with the channel's inner planes held, and lined up the two sides by the potentials at their atoms. The insulator's edges are medians over 6 cells of the glass alone, which PET-MAD quenched and r²SCAN relaxed. They are from PBE0 with 1/ε∞ of exact exchange, in one snapshot of PET-MAD's zero-point and 300 K vibrations. The channel's edges are HSE06's at r²SCAN's lattice, with the valence edge raised as spin–orbit coupling raises r²SCAN's. The code is our DFT code, but for the channel's lattice and spin–orbit shift and the glass's ε∞, which are VASP's.", "check_against_measurements": {"summary": "This method failed its check, against internal photoemission from one group on 12 channels and photoemission from seven groups on silicon. Between channels, a change in the insulator's conduction edge over the channel's valence edge was 0.68 eV off (root mean square), where 0.5 was allowed and predicting no change gives 0.70. A change of insulator was 0.69 eV off for electrons, against 0.64, and 0.87 for holes, against 0.92. Without silica, both were about twice as far off as predicting no change. Against internal photoemission, the conduction edges of insulators other than silica lay 0.5 eV too low on silicon, on average, and 0.5 eV too high on germanium. Barriers for holes were 0.7 eV too high on average, and Al₂O₃'s and HfO₂'s on silicon 0.9 to 2.3 eV too high. Nine of the alloy channels weren't compared, SiGe among them. The channel's gap, which the barrier for electrons subtracts, is unchecked, as are the density, the permittivity and the bonds.", "properties": {}}, "caveats": ["The potential feels no long-range field, and it sets where the ions near the interface end up, and so the interface's dipole. Melting eight pairs again in r²SCAN moved their mean barriers by up to 0.7 eV, and the standard errors leave that out.", "A stack has a gap if r²SCAN gives it over 0.3 eV at its one k-point. The others are averaged in, and the mean is unsound if they are the majority.", "By our own rule, a cell is partly crystallised if its cations' strongest Bragg peak is over half a perfect crystal's. Glassy ones have 0.15 to 0.4 of it, and some lie between.", "The hybrid's gaps of these glasses can miss those of real films by about 2 eV either way. Silica's is 9.9 eV against a measured 8.9 (Afanas'ev and Stesmans, 2000)."], "this_stack": {"electron_barrier_ev": 1.75, "hole_barrier_ev": 3.764, "r2scan_gap_at_one_k_point_ev": 1.493}, "mean_of_all_stacks": {"electron_barrier_ev": 1.882, "hole_barrier_ev": 3.63, "percent_with_a_gap": 100.0}, "partly_crystallised": false, "strongest_bragg_peak_of_the_cations": 0.157, "mean_atom_of_the_channel_faces": {"bonds_to_insulator_anions": 2.125, "bonds_to_insulator_cations": 0.438, "bonds_along_the_face": 0.0, "share_with_under_four_bonds": 0.0}, "largest_force_left_ev_angstrom": 0.062, "quench_ps": 13.8, "structure_from_learned_potential": {"lattice_angstrom": [[11.782, 0.0, 0.0], [0.0, 11.782, 0.0], [0.0, 0.0, 34.888]], "sites_fractional": [["Ga", 0.031, 0.0187, 0.4219], ["In", 0.2389, 0.2635, 0.423], ["Ga", 0.0205, 0.5175, 0.4175], ["In", 0.2443, 0.7337, 0.4095], ["Ga", 0.5092, 0.0323, 0.4224], ["In", 0.7313, 0.2299, 0.4275], ["Ga", 0.4984, 0.493, 0.4238], ["In", 0.7046, 0.7323, 0.4251], ["As", 0.1174, 0.3802, 0.3755], ["As", 0.3821, 0.1404, 0.3814], ["As", 0.1167, 0.8801, 0.3768], ["As", 0.402, 0.6233, 0.3768], ["As", 0.615, 0.367, 0.3821], ["As", 0.8886, 0.1289, 0.3837], ["As", 0.6107, 0.8851, 0.3813], ["As", 0.8776, 0.6349, 0.3833], ["Ga", 0.9986, 0.2506, 0.3378], ["In", 0.2562, 0.0061, 0.3377], ["Ga", 0.9951, 0.75, 0.338], ["In", 0.2566, 0.5036, 0.3364], ["Ga", 0.502, 0.2531, 0.3375], ["In", 0.7566, 0.0034, 0.3392], ["Ga", 0.5046, 0.7566, 0.3363], ["In", 0.7515, 0.4994, 0.3403], ["As", 0.1151, 0.125, 0.2955], ["As", 0.385, 0.375, 0.2955], ["As", 0.1151, 0.625, 0.2955], ["As", 0.385, 0.875, 0.2955], ["As", 0.6151, 0.125, 0.2955], ["As", 0.885, 0.375, 0.2955], ["As", 0.6151, 0.625, 0.2955], ["As", 0.885, 0.875, 0.2955], ["Ga", 0.0, 0.0, 0.2533], ["In", 0.25, 0.25, 0.2533], ["Ga", 0.0, 0.5, 0.2533], ["In", 0.25, 0.75, 0.2533], ["Ga", 0.5, 0.0, 0.2533], ["In", 0.75, 0.25, 0.2533], ["Ga", 0.5, 0.5, 0.2533], ["In", 0.75, 0.75, 0.2533], ["As", 0.1151, 0.375, 0.2111], ["As", 0.385, 0.125, 0.2111], ["As", 0.1151, 0.875, 0.2111], ["As", 0.385, 0.625, 0.2111], ["As", 0.6151, 0.375, 0.2111], ["As", 0.885, 0.125, 0.2111], ["As", 0.6151, 0.875, 0.2111], ["As", 0.885, 0.625, 0.2111], ["Ga", 0.0, 0.25, 0.1688], ["In", 0.25, 0.0, 0.1688], ["Ga", 0.0, 0.75, 0.1688], ["In", 0.25, 0.5, 0.1688], ["Ga", 0.5, 0.25, 0.1688], ["In", 0.75, 0.0, 0.1688], ["Ga", 0.5, 0.75, 0.1688], ["In", 0.75, 0.5, 0.1688], ["As", 0.1151, 0.125, 0.1266], ["As", 0.385, 0.375, 0.1266], ["As", 0.1151, 0.625, 0.1266], ["As", 0.385, 0.875, 0.1266], ["As", 0.6151, 0.125, 0.1266], ["As", 0.885, 0.375, 0.1266], ["As", 0.6151, 0.625, 0.1266], ["As", 0.885, 0.875, 0.1266], ["Ga", 0.9956, 0.0071, 0.0895], ["In", 0.2542, 0.251, 0.0813], ["Ga", 0.9967, 0.5077, 0.0822], ["In", 0.2528, 0.7446, 0.0839], ["Ga", 0.5007, 0.0019, 0.085], ["In", 0.7457, 0.2565, 0.0834], ["Ga", 0.496, 0.4996, 0.0851], ["In", 0.753, 0.7463, 0.0838], ["As", 0.1162, 0.3854, 0.0395], ["As", 0.4094, 0.1333, 0.0408], ["As", 0.1226, 0.8958, 0.0515], ["As", 0.3756, 0.6088, 0.0407], ["As", 0.615, 0.39, 0.0408], ["As", 0.8902, 0.1258, 0.0464], ["As", 0.6055, 0.8675, 0.0425], ["As", 0.9015, 0.6512, 0.0373], ["Ga", 0.0338, 0.2246, 0.0045], ["In", 0.2556, 0.0109, 0.0082], ["Ga", 0.025, 0.8212, 0.9968], ["In", 0.2628, 0.4746, 0.9887], ["Ga", 0.507, 0.2748, 0.9931], ["In", 0.7699, 0.9735, 0.0099], ["Ga", 0.4986, 0.7285, 0.0018], ["In", 0.738, 0.5431, 0.0044], ["O", 0.3176, 0.4581, 0.8271], ["Si", 0.3867, 0.0053, 0.9294], ["Ga", 0.9825, 0.5889, 0.7872], ["O", 0.14, 0.6073, 0.4351], ["O", 0.6104, 0.7164, 0.8879], ["O", 0.6757, 0.9206, 0.7775], ["Ga", 0.6162, 0.6573, 0.573], ["O", 0.0014, 0.1439, 0.516], ["Ga", 0.6585, 0.3887, 0.9276], ["Ga", 0.161, 0.6605, 0.485], ["O", 0.8587, 0.5289, 0.7572], ["O", 0.1233, 0.8132, 0.6368], ["O", 0.1255, 0.5334, 0.7891], ["Si", 0.1792, 0.4636, 0.8254], ["O", 0.6201, 0.4855, 0.7102], ["O", 0.009, 0.7629, 0.7001], ["O", 0.5223, 0.7908, 0.8055], ["O", 0.1412, 0.7474, 0.9777], ["O", 0.8261, 0.5257, 0.4884], ["O", 0.5313, 0.5367, 0.8394], ["Si", 0.5883, 0.2706, 0.7871], ["O", 0.061, 0.2561, 0.577], ["O", 0.1766, 0.0777, 0.6361], ["O", 0.172, 0.3587, 0.9422], ["Ga", 0.6831, 0.824, 0.5064], ["O", 0.1363, 0.3324, 0.8253], ["Ga", 0.5429, 0.1848, 0.591], ["O", 0.3744, 0.4272, 0.447], ["O", 0.2294, 0.2896, 0.6585], ["O", 0.9542, 0.036, 0.6009], ["O", 0.0313, 0.738, 0.4933], ["Ga", 0.8167, 0.1224, 0.6153], ["O", 0.4251, 0.7199, 0.6388], ["O", 0.6267, 0.6616, 0.9774], ["Ga", 0.215, 0.5489, 0.5685], ["O", 0.1358, 0.5255, 0.8637], ["Si", 0.9948, 0.5742, 0.6159], ["O", 0.2889, 0.7555, 0.4679], ["O", 0.8159, 0.0445, 0.6676], ["O", 0.5033, 0.325, 0.8188], ["Si", 0.8072, 0.9989, 0.8728], ["O", 0.5463, 0.4888, 0.9251], ["O", 0.8433, 0.1733, 0.5606], ["O", 0.5654, 0.7897, 0.4723], ["Si", 0.6557, 0.7893, 0.7883], ["O", 0.659, 0.1031, 0.6187], ["O", 0.7801, 0.867, 0.8864], ["Ga", 0.6782, 0.5521, 0.4926], ["O", 0.5104, 0.5428, 0.5695], ["Si", 0.8845, 0.4033, 0.4844], ["Ga", 0.0524, 0.1568, 0.6162], ["O", 0.9492, 0.2193, 0.9576], ["Si", 0.3128, 0.837, 0.8699], ["Si", 0.9583, 0.247, 0.5463], ["Ga", 0.7912, 0.7056, 0.6449], ["Ga", 0.5446, 0.6398, 0.9309], ["O", 0.387, 0.8205, 0.7392], ["O", 0.3619, 0.4064, 0.6979], ["O", 0.1618, 0.8516, 0.7463], ["O", 0.6152, 0.0374, 0.7176], ["O", 0.9531, 0.3015, 0.7671], ["Ga", 0.5072, 0.6838, 0.8465], ["O", 0.7265, 0.7441, 0.8253], ["O", 0.9373, 0.3662, 0.5265], ["O", 0.8227, 0.6434, 0.8863], ["Ga", 0.9254, 0.0293, 0.5475], ["O", 0.079, 0.5973, 0.6525], ["Si", 0.4492, 0.4559, 0.8146], ["O", 0.3321, 0.9392, 0.599], ["O", 0.3142, 0.9292, 0.9605], ["O", 0.9063, 0.4882, 0.8259], ["O", 0.2924, 0.8742, 0.8254], ["O", 0.9347, 0.4544, 0.6268], ["O", 0.3894, 0.9399, 0.8885], ["Ga", 0.5581, 0.7974, 0.6389], ["O", 0.0641, 0.0955, 0.7952], ["O", 0.6173, 0.1357, 0.7895], ["Ga", 0.3054, 0.1553, 0.6527], ["O", 0.3656, 0.3261, 0.9792], ["O", 0.686, 0.6767, 0.528], ["O", 0.2347, 0.5755, 0.9407], ["O", 0.2186, 0.54, 0.5138], ["O", 0.7792, 0.595, 0.6807], ["Ga", 0.7347, 0.5848, 0.7303], ["Si", 0.9368, 0.8353, 0.4883], ["O", 0.7017, 0.3439, 0.7835], ["Si", 0.265, 0.8185, 0.7173], ["O", 0.2415, 0.2466, 0.7528], ["O", 0.6085, 0.1197, 0.4537], ["O", 0.1403, 0.1116, 0.4439], ["O", 0.5783, 0.3211, 0.5711], ["O", 0.9778, 0.4659, 0.9165], ["Ga", 0.4186, 0.8337, 0.4827], ["Ga", 0.2588, 0.2352, 0.9518], ["O", 0.9067, 0.6802, 0.613], ["O", 0.8368, 0.9952, 0.8278], ["Ga", 0.4859, 0.4311, 0.7278], ["O", 0.9267, 0.9329, 0.9779], ["O", 0.8086, 0.0913, 0.7538], ["Si", 0.7418, 0.7433, 0.8722], ["O", 0.3876, 0.8724, 0.5323], ["O", 0.3842, 0.3839, 0.5373], ["O", 0.5051, 0.2749, 0.7477], ["O", 0.8075, 0.7901, 0.4735], ["O", 0.5804, 0.4445, 0.5071], ["Ga", 0.8744, 0.5022, 0.877], ["O", 0.7536, 0.0723, 0.9615], ["O", 0.4146, 0.0236, 0.7615], ["O", 0.9075, 0.8902, 0.5304], ["O", 0.6613, 0.6309, 0.6223], ["Si", 0.978, 0.3058, 0.7201], ["O", 0.3812, 0.717, 0.8709], ["O", 0.4539, 0.5018, 0.7712], ["Ga", 0.5632, 0.0529, 0.5016], ["Ga", 0.901, 0.061, 0.7102], ["Ga", 0.4435, 0.976, 0.7076], ["O", 0.3145, 0.669, 0.5762], ["O", 0.4943, 0.472, 0.6424], ["Ga", 0.8417, 0.399, 0.7873], ["O", 0.3297, 0.1302, 0.9242], ["O", 0.2083, 0.8099, 0.8981], ["O", 0.4836, 0.1012, 0.5471], ["O", 0.5168, 0.9379, 0.662], ["O", 0.9735, 0.9363, 0.4603], ["O", 0.7289, 0.3728, 0.6394], ["O", 0.6766, 0.969, 0.5212], ["Ga", 0.3673, 0.3728, 0.6418], ["Si", 0.1077, 0.7186, 0.6699], ["O", 0.2159, 0.0689, 0.534], ["O", 0.4223, 0.7198, 0.954], ["Ga", 0.6331, 0.103, 0.9289], ["O", 0.7739, 0.413, 0.9659], ["Ga", 0.2231, 0.9252, 0.6364], ["O", 0.0057, 0.1742, 0.7084], ["O", 0.7858, 0.3735, 0.8941], ["O", 0.6974, 0.0778, 0.8824], ["Ga", 0.1077, 0.237, 0.7877], ["Ga", 0.1385, 0.4831, 0.9125], ["O", 0.5518, 0.7991, 0.5836], ["Ga", 0.9044, 0.0645, 0.946], ["Ga", 0.3914, 0.8005, 0.5803], ["Ga", 0.4113, 0.5823, 0.6136], ["O", 0.9187, 0.0423, 0.8961], ["O", 0.2252, 0.7055, 0.695], ["O", 0.2942, 0.4756, 0.6091], ["Si", 0.5145, 0.4168, 0.5464], ["O", 0.083, 0.391, 0.7154], ["O", 0.5929, 0.2525, 0.9467], ["O", 0.9889, 0.4162, 0.4548], ["O", 0.3846, 0.1231, 0.6963], ["O", 0.2897, 0.9197, 0.6856], ["O", 0.8728, 0.3564, 0.696], ["Ga", 0.6653, 0.9975, 0.6656], ["O", 0.0668, 0.5633, 0.5772], ["O", 0.5155, 0.0194, 0.9452], ["Ga", 0.379, 0.1725, 0.7473], ["O", 0.4422, 0.9886, 0.4693], ["O", 0.797, 0.3035, 0.4737], ["O", 0.9797, 0.74, 0.7765], ["O", 0.673, 0.7096, 0.7522], ["Ga", 0.254, 0.7386, 0.9421], ["O", 0.9121, 0.2356, 0.6355], ["Ga", 0.2238, 0.3433, 0.7091], ["Ga", 0.3952, 0.8846, 0.7887], ["Ga", 0.3477, 0.0171, 0.5498], ["Si", 0.6762, 0.0467, 0.7598], ["Si", 0.0265, 0.8191, 0.7427], ["Ga", 0.8906, 0.3511, 0.937], ["Ga", 0.3053, 0.4149, 0.4943], ["Ga", 0.928, 0.0353, 0.7902], ["O", 0.1619, 0.1513, 0.9854], ["Si", 0.8609, 0.3616, 0.6492], ["O", 0.9545, 0.9404, 0.7433], ["O", 0.6204, 0.5806, 0.4435], ["O", 0.4158, 0.2225, 0.6219], ["O", 0.7062, 0.8366, 0.6529], ["Ga", 0.1526, 0.1473, 0.4959], ["O", 0.2208, 0.2857, 0.4822], ["Ga", 0.648, 0.4961, 0.6559]]}, "structure_after_r2scan": {"lattice_angstrom": [[11.782, 0.0, 0.0], [0.0, 11.782, 0.0], [0.0, 0.0, 34.888]], "sites_fractional": [["Ga", 0.0269, 0.0107, 0.4216], ["In", 0.2342, 0.2541, 0.4223], ["Ga", 0.0186, 0.5073, 0.4169], ["In", 0.2399, 0.7266, 0.4094], ["Ga", 0.5064, 0.0238, 0.4222], ["In", 0.7263, 0.2216, 0.4272], ["Ga", 0.4948, 0.4874, 0.423], ["In", 0.7038, 0.7225, 0.4245], ["As", 0.1168, 0.3737, 0.3747], ["As", 0.3815, 0.1358, 0.3815], ["As", 0.1139, 0.8745, 0.3767], ["As", 0.4012, 0.6215, 0.3768], ["As", 0.6128, 0.3617, 0.382], ["As", 0.8872, 0.126, 0.3839], ["As", 0.6102, 0.8792, 0.3818], ["As", 0.8776, 0.63, 0.3835], ["Ga", 0.9956, 0.2472, 0.3373], ["In", 0.2536, 0.0024, 0.338], ["Ga", 0.9926, 0.7466, 0.3375], ["In", 0.2551, 0.5015, 0.3365], ["Ga", 0.4999, 0.2502, 0.3371], ["In", 0.7543, 0.0012, 0.3395], ["Ga", 0.5037, 0.7555, 0.3361], ["In", 0.7495, 0.4964, 0.3403], ["As", 0.1151, 0.125, 0.2955], ["As", 0.385, 0.375, 0.2955], ["As", 0.1151, 0.625, 0.2955], ["As", 0.385, 0.875, 0.2955], ["As", 0.6151, 0.125, 0.2955], ["As", 0.885, 0.375, 0.2955], ["As", 0.6151, 0.625, 0.2955], ["As", 0.885, 0.875, 0.2955], ["Ga", 0.0, 0.0, 0.2533], ["In", 0.25, 0.25, 0.2533], ["Ga", 0.0, 0.5, 0.2533], ["In", 0.25, 0.75, 0.2533], ["Ga", 0.5, 0.0, 0.2533], ["In", 0.75, 0.25, 0.2533], ["Ga", 0.5, 0.5, 0.2533], ["In", 0.75, 0.75, 0.2533], ["As", 0.1151, 0.375, 0.2111], ["As", 0.385, 0.125, 0.2111], ["As", 0.1151, 0.875, 0.2111], ["As", 0.385, 0.625, 0.2111], ["As", 0.6151, 0.375, 0.2111], ["As", 0.885, 0.125, 0.2111], ["As", 0.6151, 0.875, 0.2111], ["As", 0.885, 0.625, 0.2111], ["Ga", 0.0, 0.25, 0.1688], ["In", 0.25, 0.0, 0.1688], ["Ga", 0.0, 0.75, 0.1688], ["In", 0.25, 0.5, 0.1688], ["Ga", 0.5, 0.25, 0.1688], ["In", 0.75, 0.0, 0.1688], ["Ga", 0.5, 0.75, 0.1688], ["In", 0.75, 0.5, 0.1688], ["As", 0.1151, 0.125, 0.1266], ["As", 0.385, 0.375, 0.1266], ["As", 0.1151, 0.625, 0.1266], ["As", 0.385, 0.875, 0.1266], ["As", 0.6151, 0.125, 0.1266], ["As", 0.885, 0.375, 0.1266], ["As", 0.6151, 0.625, 0.1266], ["As", 0.885, 0.875, 0.1266], ["Ga", 0.9956, 0.0069, 0.089], ["In", 0.2524, 0.252, 0.0815], ["Ga", 0.9958, 0.5072, 0.0819], ["In", 0.2523, 0.7447, 0.084], ["Ga", 0.5006, 0.0012, 0.0845], ["In", 0.7447, 0.2575, 0.0834], ["Ga", 0.4952, 0.5003, 0.0846], ["In", 0.7523, 0.7466, 0.0834], ["As", 0.1127, 0.3826, 0.0389], ["As", 0.4054, 0.132, 0.0405], ["As", 0.1196, 0.8924, 0.0509], ["As", 0.3711, 0.6067, 0.0402], ["As", 0.6109, 0.3869, 0.0404], ["As", 0.8881, 0.1257, 0.046], ["As", 0.6028, 0.8656, 0.0417], ["As", 0.9, 0.6493, 0.0364], ["Ga", 0.0303, 0.2208, 0.0035], ["In", 0.252, 0.0072, 0.0073], ["Ga", 0.0203, 0.8162, 0.9967], ["In", 0.2587, 0.4721, 0.988], ["Ga", 0.5009, 0.2699, 0.9928], ["In", 0.7673, 0.9734, 0.0101], ["Ga", 0.4945, 0.7259, 0.0012], ["In", 0.7338, 0.5404, 0.0043], ["O", 0.3086, 0.4471, 0.8258], ["Si", 0.3801, 0.0003, 0.9285], ["Ga", 0.9726, 0.5756, 0.7864], ["O", 0.1369, 0.5989, 0.4346], ["O", 0.6034, 0.7061, 0.8865], ["O", 0.6661, 0.9085, 0.7753], ["Ga", 0.6106, 0.6443, 0.5719], ["O", 0.9964, 0.1357, 0.5155], ["Ga", 0.6541, 0.3826, 0.9281], ["Ga", 0.1575, 0.6507, 0.4845], ["O", 0.8497, 0.5155, 0.7563], ["O", 0.1142, 0.7988, 0.6356], ["O", 0.1156, 0.5204, 0.788], ["Si", 0.1703, 0.4519, 0.8244], ["O", 0.6105, 0.4735, 0.7091], ["O", 0.0, 0.7503, 0.6991], ["O", 0.5137, 0.7787, 0.804], ["O", 0.138, 0.7437, 0.9775], ["O", 0.8248, 0.5166, 0.4858], ["O", 0.522, 0.5262, 0.8375], ["Si", 0.5786, 0.2587, 0.7855], ["O", 0.0521, 0.2467, 0.5771], ["O", 0.1665, 0.0642, 0.6348], ["O", 0.1651, 0.3533, 0.9417], ["Ga", 0.681, 0.8131, 0.5063], ["O", 0.1282, 0.3204, 0.8244], ["Ga", 0.5355, 0.172, 0.5901], ["O", 0.3716, 0.4211, 0.4466], ["O", 0.2196, 0.2759, 0.6569], ["O", 0.9457, 0.0253, 0.5997], ["O", 0.0291, 0.7304, 0.493], ["Ga", 0.8087, 0.1093, 0.6145], ["O", 0.4179, 0.7045, 0.6383], ["O", 0.6219, 0.6582, 0.977], ["Ga", 0.2069, 0.536, 0.5677], ["O", 0.1277, 0.515, 0.8626], ["Si", 0.9863, 0.5599, 0.6154], ["O", 0.2854, 0.7449, 0.4679], ["O", 0.8078, 0.0299, 0.6665], ["O", 0.4932, 0.3137, 0.817], ["Si", 0.7982, 0.9919, 0.8722], ["O", 0.5428, 0.4835, 0.9252], ["O", 0.8364, 0.1644, 0.5596], ["O", 0.5622, 0.7801, 0.4727], ["Si", 0.6469, 0.7777, 0.7871], ["O", 0.6512, 0.0899, 0.6179], ["O", 0.7699, 0.8597, 0.8853], ["Ga", 0.6772, 0.5418, 0.4918], ["O", 0.5048, 0.53, 0.5684], ["Si", 0.8827, 0.3935, 0.4832], ["Ga", 0.0431, 0.1458, 0.6156], ["O", 0.945, 0.2132, 0.9565], ["Si", 0.3065, 0.8306, 0.8693], ["Si", 0.9516, 0.2386, 0.5455], ["Ga", 0.7827, 0.693, 0.6442], ["Ga", 0.5389, 0.6342, 0.9309], ["O", 0.3775, 0.8072, 0.7381], ["O", 0.3524, 0.3921, 0.6965], ["O", 0.1524, 0.839, 0.7452], ["O", 0.6061, 0.0266, 0.7159], ["O", 0.9441, 0.2894, 0.7665], ["Ga", 0.4988, 0.6731, 0.8457], ["O", 0.719, 0.7354, 0.824], ["O", 0.933, 0.3583, 0.5258], ["O", 0.8169, 0.6369, 0.8848], ["Ga", 0.9179, 0.0215, 0.546], ["O", 0.07, 0.5831, 0.6522], ["Si", 0.4396, 0.4448, 0.8129], ["O", 0.3231, 0.926, 0.5982], ["O", 0.3079, 0.9239, 0.9595], ["O", 0.8967, 0.4766, 0.8253], ["O", 0.2855, 0.866, 0.8245], ["O", 0.9257, 0.4405, 0.6263], ["O", 0.3828, 0.9338, 0.8876], ["Ga", 0.5489, 0.784, 0.6378], ["O", 0.0536, 0.0837, 0.7935], ["O", 0.6071, 0.1236, 0.7879], ["Ga", 0.2956, 0.142, 0.6509], ["O", 0.3609, 0.3234, 0.9782], ["O", 0.6846, 0.6653, 0.5278], ["O", 0.2288, 0.5708, 0.9393], ["O", 0.2128, 0.5285, 0.5132], ["O", 0.7711, 0.5831, 0.6802], ["Ga", 0.7256, 0.5708, 0.7295], ["Si", 0.9334, 0.8265, 0.4879], ["O", 0.692, 0.3322, 0.7817], ["Si", 0.2557, 0.8056, 0.7164], ["O", 0.2324, 0.232, 0.7514], ["O", 0.6061, 0.1096, 0.4538], ["O", 0.1361, 0.104, 0.4436], ["O", 0.5735, 0.3081, 0.5709], ["O", 0.9714, 0.4612, 0.916], ["Ga", 0.4151, 0.8232, 0.4821], ["Ga", 0.2544, 0.2314, 0.9511], ["O", 0.8984, 0.6658, 0.6127], ["O", 0.8254, 0.9886, 0.8269], ["Ga", 0.4762, 0.4186, 0.7262], ["O", 0.9228, 0.9294, 0.9778], ["O", 0.7989, 0.079, 0.7524], ["Si", 0.7341, 0.7356, 0.8709], ["O", 0.3796, 0.8609, 0.5316], ["O", 0.3826, 0.3708, 0.5357], ["O", 0.496, 0.2622, 0.7459], ["O", 0.8049, 0.7802, 0.4733], ["O", 0.583, 0.4319, 0.5072], ["Ga", 0.8672, 0.4946, 0.8766], ["O", 0.7486, 0.0682, 0.9608], ["O", 0.4062, 0.0108, 0.7596], ["O", 0.9032, 0.8809, 0.5301], ["O", 0.6542, 0.6172, 0.6214], ["Si", 0.9684, 0.2926, 0.7196], ["O", 0.3743, 0.7102, 0.8703], ["O", 0.443, 0.4897, 0.7694], ["Ga", 0.5601, 0.0413, 0.5012], ["Ga", 0.8919, 0.0475, 0.7093], ["Ga", 0.433, 0.9638, 0.7057], ["O", 0.3071, 0.6557, 0.5753], ["O", 0.4862, 0.4577, 0.6413], ["Ga", 0.8323, 0.3868, 0.7869], ["O", 0.3235, 0.1254, 0.9232], ["O", 0.2014, 0.8044, 0.8973], ["O", 0.4784, 0.0876, 0.5468], ["O", 0.5078, 0.9244, 0.6608], ["O", 0.968, 0.9291, 0.4602], ["O", 0.7198, 0.3596, 0.6391], ["O", 0.6725, 0.9577, 0.5217], ["Ga", 0.359, 0.359, 0.6404], ["Si", 0.0985, 0.7052, 0.669], ["O", 0.2104, 0.0604, 0.5337], ["O", 0.4164, 0.7138, 0.9536], ["Ga", 0.6268, 0.0978, 0.9287], ["O", 0.7701, 0.4084, 0.9659], ["Ga", 0.213, 0.9116, 0.6351], ["O", 0.9957, 0.1612, 0.7076], ["O", 0.78, 0.3657, 0.8939], ["O", 0.6898, 0.0721, 0.882], ["Ga", 0.0998, 0.2243, 0.7871], ["Ga", 0.1321, 0.4771, 0.9119], ["O", 0.5433, 0.7848, 0.5827], ["Ga", 0.8994, 0.0585, 0.9451], ["Ga", 0.3828, 0.7878, 0.579], ["Ga", 0.4042, 0.5684, 0.6122], ["O", 0.9108, 0.0338, 0.8951], ["O", 0.2158, 0.6926, 0.6941], ["O", 0.2866, 0.4615, 0.6076], ["Si", 0.5121, 0.4039, 0.5454], ["O", 0.0742, 0.3765, 0.7144], ["O", 0.5876, 0.247, 0.9466], ["O", 0.9881, 0.4044, 0.4539], ["O", 0.3748, 0.1107, 0.6946], ["O", 0.2801, 0.9065, 0.6845], ["O", 0.8633, 0.3436, 0.6956], ["Ga", 0.6567, 0.9842, 0.6644], ["O", 0.0591, 0.5493, 0.577], ["O", 0.5088, 0.0141, 0.9446], ["Ga", 0.3705, 0.1595, 0.7456], ["O", 0.4391, 0.9781, 0.4689], ["O", 0.7955, 0.293, 0.4732], ["O", 0.9712, 0.7265, 0.7754], ["O", 0.6652, 0.696, 0.7514], ["Ga", 0.2485, 0.7336, 0.9413], ["O", 0.9024, 0.2223, 0.6353], ["Ga", 0.2145, 0.3286, 0.7076], ["Ga", 0.387, 0.8727, 0.7873], ["Ga", 0.3411, 0.0053, 0.549], ["Si", 0.6664, 0.035, 0.7582], ["Si", 0.0172, 0.8061, 0.7417], ["Ga", 0.8858, 0.3455, 0.9367], ["Ga", 0.3022, 0.4058, 0.4934], ["Ga", 0.9177, 0.0232, 0.7891], ["O", 0.1584, 0.1475, 0.9849], ["Si", 0.8517, 0.3484, 0.6488], ["O", 0.9453, 0.9272, 0.7424], ["O", 0.618, 0.5725, 0.4433], ["O", 0.408, 0.2088, 0.6209], ["O", 0.6969, 0.8236, 0.6518], ["Ga", 0.1482, 0.1398, 0.4955], ["O", 0.2173, 0.2771, 0.4818], ["Ga", 0.6393, 0.4835, 0.6549]]}, "definitions": "The barrier for holes is the channel's valence edge less the insulator's, and that for electrons is the insulator's conduction edge less the channel's. By our own rule, the glass's valence edge passes over one filled level for every 20 anions, which in oxides usually puts it 0.2 to 0.7 eV under the highest, and with nitrogen can put it further. Its conduction edge passes over up to as many empty levels that are spread over fewer than ten atoms.", "run_times": ["r²SCAN and HSE06 on the channel's crystal in our DFT code (8 atoms): 279 s on 16 vCPUs (AMD EPYC).", "melt, quench and vibrations of the glass with PET-MAD, 6 runs (122 atoms): 1,129 to 1,487 s each on 4 vCPUs (Intel Xeon).", "r²SCAN relaxation of the glass in our DFT code, 6 runs (122 atoms): 143 to 1,063 s each on 16 vCPUs (AMD EPYC, Intel Xeon).", "levels of the glass in our DFT code, once with HSE06 and twice with dielectric-dependent PBE0, 6 runs (122 atoms): 358 to 1,308 s each on 16 vCPUs (AMD EPYC, Intel Xeon).", "melt and quench of the insulator on the channel with PET-MAD, 10 runs (267 atoms): 806 to 2,492 s each on 16 vCPUs (AMD EPYC, Intel Xeon).", "r²SCAN relaxation of the stack in our DFT code, 10 runs (267 atoms): 362 to 891 s each on 16 vCPUs (AMD EPYC, Intel Xeon)."]}